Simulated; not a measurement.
{"formula": "Li2AgRuF8", "space_group": "Cmmm", "property": "relaxed structure and formation energy", "method": {"name": "r²SCAN", "program": "dft", "known_error": "On oxides and halides in our tests, it missed measured formation enthalpies by 0.07 eV per atom and volumes by 1% on average. Its competing phases and elements may have used any of our builds. Put on one zero, their energies agreed within 0.13 meV per atom in nine of ten, but about one magnetic run in fifty ended in another state."}, "notes": ["A learned potential took the relaxation's first steps, and DFT finished it. No distortion of lower symmetry was looked for, except any that an order of spins or orbitals brings, so the crystal may be unstable against one.", "The hull is built from a list of measured and predicted phases of these elements, in the same method. Most of those were relaxed by a learned potential and then loosely by DFT, which in a few left the potential's cell as it was.", "In our tests the cohesive energies of 22 transition metals missed by 0.4 eV per atom on average, and a compound carries its elements' errors in proportion.", "A label such as F1 counts that element's sites, in the structure's order.", "The formation energy is relative to bcc Li, fcc Ag, hcp Ru and F₂ molecules.", "Our list of phases has no other structure of this formula, so none was compared.", "Its gap is called direct or indirect in the zone of the magnetic cell, which is twice as large as the crystal's primitive cell and folds its bands.", "The calculation leaves out spin–orbit coupling, which is strong on Ru, and can change or remove the moments, and with them the order and any gap.", "r²SCAN can choose the wrong magnetic order, or give one to a crystal that really has none."], "caution": "Some of these results are doubtful; see the notes after them.", "values": {"formation_energy_eV_per_atom": -2.246, "energy_above_hull_meV_per_atom": 43, "cohesive_energy_eV_per_atom": 3.86, "band_gap_eV": 0.3, "gap_is_direct": true, "least_direct_gap_eV": 0.3, "density_g_per_cm3": 4.28, "volume_Å3_per_atom": 12.11, "magnetic_order": "antiferromagnetic", "kind_of_order_is_decided_in_this_method": true, "net_moment_μB_per_formula_unit": 0.0, "dimensions_of_bonding": 3, "is_polar": false, "nearest_neighbours_Å": {"Ru–F": 1.87, "Li–F": 1.92, "Ag–F": 2.07}, "neighbours": {"Li": "6 F (2 at 1.92, 2 at 1.97 and 2 at 2.46 Å) [LiF₆ octahedron, uneven bonds, angles 72 to 103°]", "Ag": "6 F (2 at 2.07 and 4 at 2.39 Å, the nearest two 180° apart)", "Ru": "6 F (2 at 1.87 and 4 at 1.93 Å) [RuF₆ octahedron, angles 84 to 96°]", "F1": "2 Li at 1.92 Å and 1 Ag at 2.07 Å", "F2": "1 Ru at 1.87 Å and 2 Li at 2.46 Å", "F3": "1 Ru at 1.93 Å, 1 Li at 1.97 Å and 1 Ag at 2.39 Å"}, "shortest_distances_of_other_pairs_Å": {"Li–Li": 2.92, "Ag–Ru": 3.44, "Li–Ag": 3.5, "Li–Ru": 3.75}, "lowest_mixture_of_other_formulas": [{"formula": "AgRuF6", "space_group": "R-3", "share_of_atoms": 0.667, "formation_energy_eV_per_atom": -1.849, "structure_is_from": "Alexandria"}, {"formula": "LiF", "space_group": "Fm-3m", "share_of_atoms": 0.333, "formation_energy_eV_per_atom": -3.171, "structure_is_from": "the Materials Project"}], "energy_above_that_mixture_meV_per_atom": 43}, "structure": {"cell": {"a": 6.362, "b": 6.638, "c": 6.885}, "sites": [["Li", "4k", 0, 0, 0.2119], ["Ag", "2b", 0.5, 0, 0], ["Ru", "2c", 0.5, 0, 0.5], ["F", "4i", 0, 0.1888, 0], ["F", "4j", 0, 0.2187, 0.5], ["F", "8o", 0.2973, 0, 0.2918]], "relaxed_in": "r²SCAN", "before_relaxation": {"source": "a calculated one from the Alexandria database", "space_group": "Cmmm", "cell": {"a": 6.49, "b": 6.834, "c": 7.081}, "sites": [["Li", "4k", 0, 0, 0.2051], ["Ag", "2b", 0.5, 0, 0], ["Ru", "2c", 0.5, 0, 0.5], ["F", "4i", 0, 0.1889, 0], ["F", "4j", 0, 0.2234, 0.5], ["F", "8o", 0.2973, 0, 0.2973]]}}, "notes_on_the_results": {"notes": ["Through its 6 F, Li shares edges with 2 Li, and corners with 4 Ag and 4 Ru. Through its 6 F, Ag shares edges with 2 Ru, and corners with 8 Li. Through its 6 F, Ru shares edges with 2 Ag, and corners with 8 Li.", "Without a U, the gap in r²SCAN of a compound with moments on an open d shell can be several times too narrow."]}, "run_times": {"relaxation_and_ground_state": ["The learned potential PET-MAD, first guess at the structure, which DFT may not use (12 atoms): 13 s on 4 vCPUs (AMD EPYC).", "r²SCAN single point, 9 runs (12 atoms): from 14 s (72 k-points, spin-polarised) to 29 s (256 k-points, spin-polarised) on 4 vCPUs (Intel Xeon), summing to 3.1 min.", "r²SCAN single point, 8 runs (spin-polarised): from 9 s (24 atoms, 72 k-points, light settings) to 47 s (24 atoms, 320 k-points) on 16 vCPUs (Intel Xeon), summing to 2.9 min.", "r²SCAN relaxation (12 atoms, 144 k-points, spin-polarised, 7 steps): 13 s on 16 vCPUs (Intel Xeon).", "r²SCAN single point (12 atoms, 144 k-points, spin-polarised, light settings): 48 s on 4 vCPUs (Intel Xeon).", "r²SCAN single point, 2 runs (24 atoms, spin-polarised, light settings): 21 s (72 k-points) and 25 s (96 k-points) on 16 vCPUs (Intel Xeon).", "r²SCAN single point with band energies, 2 runs (24 atoms, 320 k-points, spin-polarised): 52 s (bands at 57 k-points) and 66 s (bands at 161 k-points) on 16 vCPUs (Intel Xeon).", "Together these used 1.8 vCPU-hours."]}}